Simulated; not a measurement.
{"formula": "Cs4LiNp3O12", "space_group": "Immm", "property": "relaxed structure and formation energy", "method": {"name": "r²SCAN", "program": "dft", "known_error": "On compounds of Pa to Cm in our tests, with or without rVV10, it missed over 50 measured formation enthalpies by 0.07 to 0.08 eV per atom and 147 volumes by 2.2% on average."}, "notes": ["A learned potential took the relaxation's first steps, and DFT finished it. No distortion of lower symmetry was looked for, except any that an order of spins or orbitals brings, so the crystal may be unstable against one.", "The values with spin–orbit coupling rest on a further run, with no atom moved and the spins started along c. All the others leave it out. With Pa to Cm we haven't tested the coupling's effect on the formation energy against measurement, and it can differ much between functionals and between programs.", "The hull is built from a list of measured and predicted phases of these elements, in the same method. Most of those were relaxed by a learned potential and then loosely by DFT, which in a few left the potential's cell as it was.", "In our tests the cohesive energies of Th to Cm missed by up to 1 eV per atom.", "A label such as Np1 counts that element's sites, in the structure's order.", "The formation energy is relative to bcc Cs, bcc Li, α-Np and O₂ molecules.", "Our list of phases has no other structure of this formula, so none was compared.", "A partly filled 5f shell has several states in r²SCAN, and a calculation can end in one that is up to 0.1 eV per atom above the lowest, with another gap and another ranking of the magnetic orders. An order of the 5f electrons can distort a crystal far more here than it really does: in our tests it strained a cubic one by 3.5%.", "The moments on neptunium are the spins alone, without the orbital moment, which opposes the spin and is usually as large or larger. The real moments on neptunium, and their order, may be quite different, or they may vanish.", "Neptunium has no stable isotope, so this crystal is radioactive.", "Its two gaps alone don't show whether spin–orbit coupling has inverted the bands.", "With spin–orbit coupling a gap in r²SCAN is usually too narrow, unless the bands are inverted, so it needn't be nearer the real one than the gap without.", "r²SCAN can choose the wrong magnetic order, or give one to a crystal that really has none."], "caution": "Some of these results are doubtful; see the notes after them.", "structure": {"cell": {"a": 8.774, "b": 8.827, "c": 8.924}, "sites": [["Cs", "8k", 0.25, 0.25, 0.25], ["Li", "2a", 0, 0, 0], ["Np", "2b", 0, 0.5, 0.5], ["Np", "2c", 0.5, 0.5, 0], ["Np", "2d", 0.5, 0, 0.5], ["O", "4e", 0.2859, 0, 0], ["O", "4f", 0.2572, 0.5, 0], ["O", "4g", 0, 0.2881, 0], ["O", "4h", 0, 0.266, 0.5], ["O", "4i", 0, 0, 0.2907], ["O", "4j", 0.5, 0, 0.2748]], "relaxed_in": "r²SCAN", "before_relaxation": {"source": "a calculated one from the Alexandria database", "space_group": "Im-3m", "cell": {"a": 8.869}, "sites": [["Cs", "8c", 0.25, 0.25, 0.25], ["Li", "2a", 0, 0, 0], ["Np", "6b", 0, 0.5, 0.5], ["O", "12d", 0.25, 0, 0.5], ["O", "12e", 0.287, 0, 0]]}}, "values": {"formation_energy_eV_per_atom": -2.645, "energy_above_hull_meV_per_atom": 50, "cohesive_energy_eV_per_atom": 5.22, "band_gap_eV": 0.43, "gap_is_direct": false, "least_direct_gap_eV": 0.49, "density_g_per_cm3": 6.93, "volume_Å3_per_atom": 17.28, "magnetic_order": "ferrimagnetic", "kind_of_order_is_decided_in_this_method": true, "net_moment_μB_per_formula_unit": 0.0, "formation_energy_with_spin_orbit_eV_per_atom": -2.679, "band_gap_with_spin_orbit_eV": 0.27, "dimensions_of_bonding": 3, "is_polar": false, "nearest_neighbours_Å": {"Np–O": 1.87, "Li–O": 2.51, "Cs–O": 3.12}, "neighbours": {"Cs": "12 O at 3.12 to 3.15 Å [CsO₁₂ cuboctahedron]", "Li": "6 O (2 at 2.51, 2 at 2.54 and 2 at 2.59 Å) [LiO₆ octahedron]", "Np1": "6 O (2 at 1.88, 2 at 2.07 and 2 at 2.45 Å) [NpO₆ octahedron, uneven bonds]", "Np2": "6 O (2 at 1.87, 2 at 2.13 and 2 at 2.35 Å, the nearest two 180° apart) [NpO₆ octahedron, uneven bonds]", "Np3": "6 O (2 at 1.87, 2 at 2.01 and 2 at 2.26 Å) [NpO₆ octahedron, uneven bonds]", "O1, O3 and O5": "1 Np at 1.87 to 1.88 Å, 1 Li at 2.51 to 2.59 Å and 4 Cs at 3.13 to 3.15 Å", "O2": "2 Np at 2.13 and 2.26 Å (180° apart) and 4 Cs at 3.14 Å", "O4 and O6": "2 Np (1 at 2.01 to 2.07 and 1 at 2.35 to 2.45 Å) (180° apart) and 4 Cs at 3.12 to 3.13 Å"}, "shortest_distances_of_other_pairs_Å": {"Cs–Li": 3.83, "Cs–Np": 3.83}, "lowest_mixture_of_other_formulas": [{"formula": "Cs2NpO4", "space_group": "I4/mmm", "share_of_atoms": 0.525, "formation_energy_eV_per_atom": -2.701, "structure_is_from": "the Materials Project"}, {"formula": "CsNpO4", "space_group": "P2_1/c", "share_of_atoms": 0.3, "formation_energy_eV_per_atom": -2.639, "structure_is_by_analogy": true}, {"formula": "Li2NpO4", "space_group": "Pnma", "share_of_atoms": 0.175, "formation_energy_eV_per_atom": -2.779, "structure_is_by_analogy": true}], "energy_above_that_mixture_meV_per_atom": 50}, "notes_on_the_results": {"notes": ["The crystal's relaxation began in space group Im-3m with 20 atoms in the primitive cell, and didn't keep that symmetry.", "Through its 6 O, Li shares corners with 6 Np. Through its 6 O, each Np shares corners with 2 Li and 4 Np (Np–O–Np 180°). That count leaves out Cs.", "Its opposed Np moments are equal, as in an antiferromagnet, and it counts as ferrimagnetic only because no symmetry relates their sites.", "The starting structure's symmetry leaves electrons in a partly filled degenerate level, so strains that split it were tried too, and led to this state.", "Spin–orbit coupling, which the search of orders leaves out, splits an f shell's levels by itself, so the real crystal may gain nothing by distorting.", "The band gap is indirect, from Γ to the zone-boundary point k = (0, 0, 1). Both edges of the gap belong to the spin of the positive moments. The least direct gap within one spin lies at the zone-boundary point k = (0, 0, 1). r²SCAN puts the filled 5f levels of neptunium too high and the empty ones too low, so the real gap may be much wider than r²SCAN's, as it was by 1.5 to 2 eV in our tests of three dioxides. Here k is in the reciprocal axes of the conventional cell."]}, "run_times": {"relaxation_and_ground_state": ["The learned potential PET-OMat, first guess at the structure, which DFT may not use (20 atoms): 11 s on 4 vCPUs (AMD EPYC).", "r²SCAN single point, 17 runs (20 atoms): from 22 s (4×4×4 k-mesh, light settings) to 1.7 min (32 k-points, spin-polarised, light settings) on 4 vCPUs (Intel Xeon), summing to 15 min.", "r²SCAN single point, 24 runs (spin-polarised): from 21 s (20 atoms, 3×3×3 k-mesh) to 1.8 min (20 atoms, 32 k-points, light settings) on 16 vCPUs (Intel Xeon), summing to 22 min.", "r²SCAN relaxation, 4 runs (20 atoms, spin-polarised): from 57 s (5×5×5 k-mesh, 4 steps) to 4.7 min (5×5×5 k-mesh, 12 steps) on 16 vCPUs (Intel Xeon), summing to 10 min.", "r²SCAN relaxation, unconverged (20 atoms, 5×5×5 k-mesh, spin-polarised, 30 steps): 12 min on 16 vCPUs (Intel Xeon).", "r²SCAN single point with band energies, 3 runs (20 atoms, spin-polarised): from 34 s (32 k-points, bands at 11 k-points) to 56 s (108 k-points, bands at 92 k-points) on 16 vCPUs (Intel Xeon), summing to 2.4 min.", "r²SCAN+SOC single point with band energies, 2 runs (20 atoms, 32 k-points): 2.9 min (bands at 11 k-points) and 8.5 min (with a search for the band edges over many further k-points) on 16 vCPUs (Intel Xeon).", "Together these used 17 vCPU-hours."]}}